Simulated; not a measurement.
{"formula": "Ti3MnAl3Ge2", "space_group": "P-62m", "property": "magnetic ground state among collinear orders", "method": {"name": "r²SCAN", "program": "dft", "known_error": "On metals of V to Ni other than oxides and halides in our tests, it told rightly whether a magnet has a net moment or is an antiferromagnet in 82 of 96, made strong magnets' net moments 14% too large on average, and gave moments to 13 of 22 that have no magnetic order. Its competing phases and elements may have used any of our builds. Put on one zero, their energies agreed within 0.13 meV per atom in nine of ten, but about one magnetic run in fifty ended in another state."}, "notes": ["The moments are spins alone, and a site's is that within a sphere whose radius is about 0.4 of its atom's shortest bond.", "Plain r²SCAN's moments in the antiferromagnetic metals that we tested were about right where the measured ones are large, but 1 to 2 μB too high where those are about 2 μB or less. Plain r²SCAN also gives moments, small or large, to many metals that have no magnetic order."], "caution": "Some of these results are doubtful; see the notes after them.", "values": {"magnetic_order": "antiferromagnetic", "kind_of_order_is_decided_in_this_method": true, "net_moment_μB_per_formula_unit": 0.0, "site_moments_μB": {"Ti": [0.67, -0.67], "Mn": [1.83, -1.83]}, "list_of_orders": [{"order": "the ground state's order (spins opposed in all of the Mn–Ti pairs at 2.53 Å, none of the Ti–Ti pairs at 3.44 Å, all at 3.84 Å and none of the Mn–Mn pairs at 6.44 Å)", "energy_meV_per_magnetic_atom": -62}, {"order": "spins opposed in all of the Mn–Ti pairs at 2.53 Å, 2/3 of the Ti–Ti pairs at 3.44 Å, all at 3.84 Å and 2/3 of the Mn–Mn pairs at 6.44 Å (0.4 μB on Ti and 1.4 μB on Mn)", "energy_meV_per_magnetic_atom": -36}, {"order": "Mn opposed to Ti (spins opposed in all of the Mn–Ti pairs at 2.53 Å, none of the Ti–Ti pairs at 3.44 Å, none at 3.84 Å and none of the Mn–Mn pairs at 6.44 Å) (0.3 μB on Ti and 0.6 μB on Mn)", "energy_meV_per_magnetic_atom": 0}]}, "structure": {"cell": {"a": 6.456, "c": 3.858}, "sites": [["Ti", "3f", 0.4006, 0, 0], ["Mn", "1a", 0, 0, 0], ["Al", "3g", 0.7617, 0, 0.5], ["Ge", "2d", "1/3", "2/3", 0.5]], "relaxed_in": "r²SCAN", "starting_structure": "a calculated one from the Alexandria database"}, "ground_state": {"method": "r²SCAN", "program": "dft", "energy_above_hull_meV_per_atom": 121}, "notes_on_the_results": {"notes": ["By their coarse meshes of k-points, the list's energies can be several meV off.", "Spins are opposed in all of the Mn–Mn pairs at 3.86 Å. The spins form alternating (001) layers, 3.9 Å apart.", "This is the lowest state found from 16 collinear starts. The list's distances and energies, per Mn, are from rougher runs with fewer k-points, on the structure relaxed from parallel spins. With the two compared states relaxed and with the full k-points, this state lies 69 meV per Mn below the state whose large Mn spins are parallel. The list leaves out further states, from +4.5 up."]}}